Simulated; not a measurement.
{"formula": "C9H13N3OSSn", "space_group": "P2_1", "property": "band gap under pressure", "method": {"name": "r²SCAN+rVV10, from cells of slightly less and more volume with the shape and atoms relaxed, at 0 K", "program": "dft", "known_error": "In our tests of r²SCAN on nine mostly stiff crystals without moments, the gap's dE/d ln V was on average 1.0 eV from the measured one and its dE/dP 7 meV per GPa, though a soft crystal's error per GPa can be many times that."}, "notes": ["The slopes leave out spin–orbit coupling, which can change them.", "The remaining notes are on the crystal's structure and ground state.", "The gap in r²SCAN+rVV10 is typically 20 to 30% too narrow, by our tests."], "caution": "Some of these results are doubtful; see the notes after them.", "values": {"gap_slope_with_pressure_meV_per_GPa": null, "gap_slope_with_log_volume_eV": null, "least_direct_gap_slope_with_log_volume_eV": null, "hydrostatic_bulk_modulus_GPa": null}, "structure": {"cell": {"a": 8.119, "b": 7.127, "c": 10.765, "beta": 98.58}, "sites": [["N", "2a", 0.0177, 0.0359, 0.4395], ["N", "2a", 0.0622, 0.5, 0.8846], ["N", "2a", 0.3567, 0.0307, 0.2787], ["H", "2a", 0.0178, 0.4601, 0.1869], ["H", "2a", 0.161, 0.6284, 0.3547], ["H", "2a", 0.1795, 0.2548, 0.7089], ["H", "2a", 0.1839, 0.8704, 0.6525], ["H", "2a", 0.3128, 0.1631, 0.6059], ["H", "2a", 0.381, 0.6274, 0.3576], ["H", "2a", 0.3377, 0.4145, 0.1432], ["H", "2a", 0.4015, 0.863, 0.7078], ["H", "2a", 0.2695, 0.4118, 0.3508], ["H", "2a", 0.3647, 0.3904, -0.0165], ["H", "2a", 0.361, 0.6155, 0.051], ["H", "2a", 0.3991, 0.264, 0.7531], ["H", "2a", 0.2599, 0.7375, 0.7898], ["Sn", "2a", 0.3091, 0.5395, 0.5882], ["C", "2a", 0.0025, 0.4756, 0.0861], ["C", "2a", 0.1009, 0.0065, 0.1343], ["C", "2a", 0.0992, 0.0316, 0.3601], ["C", "2a", 0.1229, 0.4826, 0.0096], ["C", "2a", 0.1942, 0.0246, 0.2591], ["C", "2a", 0.2764, 0.5542, 0.3882], ["C", "2a", 0.2979, 0.2717, 0.6743], ["C", "2a", 0.3068, 0.4747, 0.0497], ["C", "2a", 0.2856, 0.7837, 0.6982], ["O", "2a", 0.4236, 1.0441, 0.3981], ["S", "2a", 0.1925, -0.0087, 0.9997]], "relaxed_in": "r²SCAN+rVV10", "starting_structure": "a measured one from the Crystallography Open Database"}, "ground_state": {"method": "r²SCAN+rVV10", "program": "dft", "energy_above_hull_meV_per_atom": 319, "band_gap_eV": 2.25, "band_gap_with_spin_orbit_eV": 2.25, "magnetic_order": "none"}, "notes_on_the_results": {"notes": ["Under pressure the structure rearranges, with atoms moving by up to 0.34 Å, so the numbers that follow may be far off, and don't count as results. With 2% less and more volume (steps of 0.02 in ln V), and the shape and atoms relaxed, the pressure changes by +0.17 and −0.14 GPa, which is a bulk modulus of 7.7 GPa. Each 1% of volume changes a by 0.12%, b by 0.32% and c by 0.64%, and the angles too. The r²SCAN+rVV10 gap changes by −38 meV when squeezed and by +30 meV when stretched, so dE/d ln V is 1.70 eV and dE/dP is −219.9 meV per GPa. The least direct gap changes by −43 meV when squeezed and by +34 meV when stretched, so its dE/d ln V is 1.91 eV and its dE/dP is −246.7 meV per GPa.", "Its elastic constants didn't settle whether the structure is mechanically stable, and these results are for it with its symmetry kept.", "The remaining notes are on the crystal's structure and ground state.", "The crystal's relaxation moved far from the starting structure.", "Its volume ends 7% smaller than in the measured structure from which it began. The calculation leaves out thermal and zero-point expansion."]}, "run_times": {"this_property": ["r²SCAN+rVV10 relaxation in a fixed cell, 9 runs (56 atoms, 72 k-points): from 52 s (1 step) to 5.7 min (13 steps) on 16 vCPUs, summing to 32 min.", "r²SCAN+rVV10 single point with band energies, 3 runs (56 atoms, 18 k-points, bands at 39 k-points): 24 to 53 s each on 16 vCPUs (Intel Xeon), summing to 1.8 min.", "Together these used 9.1 vCPU-hours."]}}